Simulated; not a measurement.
{"formula": "SrPtZn", "space_group": "Pnma", "property": "relaxed structure and formation energy", "method": {"name": "r²SCAN", "program": "our DFT code", "known_error": "On alloys and other crystals with few anions or none in our tests, it missed measured formation enthalpies by 0.05 eV per atom and volumes by 1.5% on average. Its competing phases and elements may have used one too. Put on one zero, their energies agreed within 0.13 meV per atom in nine of ten, but about one magnetic run in fifty ended in another state."}, "notes": ["A learned potential took the relaxation's first steps, and DFT finished it. No distortion of lower symmetry was looked for, except any that an order of spins or orbitals brings, so the crystal may be unstable against one.", "The values with spin–orbit coupling rest on a further run, with no atom moved. All the others leave it out. In our tests on six compounds, our DFT code and VASP differed by 0.01 eV per atom on average in the coupling's effect on the formation energy.", "The hull is built from a list of measured and predicted phases of these elements, in the same method. Most of those were relaxed by a learned potential and then loosely by DFT, which in a few left the potential's cell as it was.", "In our tests the cohesive energies of 22 transition metals missed by 0.4 eV per atom on average, and a compound carries its elements' errors in proportion.", "The states at the Fermi level are averaged over about 0.1 eV.", "The formation energy is relative to fcc Sr (ferromagnetic in r²SCAN, unlike the real metal; the moments lower it by about 8 meV per atom), fcc Pt and hcp Zn."], "structure": {"cell": {"a": 7.448, "b": 4.502, "c": 7.785}, "sites": [["Sr", "4c", 0.0085, 0.25, 0.1935], ["Pt", "4c", 0.2978, 0.25, 0.903], ["Zn", "4c", 0.1652, 0.25, 0.5794]], "relaxed_in": "r²SCAN", "before_relaxation": {"source": "a calculated one from the Materials Cloud three-dimensional crystals database, as copied in the data set Massive Atomic Diversity", "space_group": "Pnma", "cell": {"a": 7.344, "b": 4.479, "c": 7.682}, "sites": [["Sr", "4c", 0.0077, 0.25, 0.1928], ["Pt", "4c", 0.2995, 0.25, 0.9024], ["Zn", "4c", 0.1651, 0.25, 0.5806]]}}, "values": {"formation_energy_eV_per_atom": -0.772, "energy_above_hull_meV_per_atom": 6, "cohesive_energy_eV_per_atom": 3.75, "band_gap_eV": 0.0, "states_at_fermi_level_per_eV_per_atom": 0.3, "unenhanced_sommerfeld_coefficient_mJ_per_K2_per_mol_of_atoms": 0.7, "density_g_per_cm3": 8.86, "volume_Å3_per_atom": 21.75, "magnetic_order": "none", "formation_energy_with_spin_orbit_eV_per_atom": -0.737, "band_gap_with_spin_orbit_eV": 0.0, "states_at_fermi_level_with_spin_orbit_per_eV_per_atom": 0.31, "dimensions_of_bonding": 3, "is_polar": false, "nearest_neighbours_Å": {"Pt–Zn": 2.65, "Sr–Pt": 3.12}, "neighbours": {"Sr": "6 Pt at 3.12 to 3.51 Å, 6 Zn at 3.14 to 3.43 Å and 4 Sr (2 at 3.76 and 2 at 3.83 Å)", "Pt": "4 Zn (2 at 2.65, 1 at 2.71 and 1 at 2.74 Å) and 6 Sr at 3.12 to 3.51 Å", "Zn": "4 Pt (2 at 2.65, 1 at 2.71 and 1 at 2.74 Å) and 6 Sr at 3.14 to 3.43 Å"}, "shortest_distances_of_other_pairs_Å": {"Zn–Zn": 3.56}, "lowest_mixture_of_other_formulas": [{"formula": "Sr2Pt2Zn", "space_group": "Immm", "share_of_atoms": 0.556, "formation_energy_eV_per_atom": -0.839, "structure_is_by_analogy": true}, {"formula": "SrPtZn2", "space_group": "Pnma", "share_of_atoms": 0.444, "formation_energy_eV_per_atom": -0.632, "structure_is_by_analogy": true}], "energy_above_that_mixture_meV_per_atom": -25}, "notes_on_the_results": {"notes": ["The crystal lies 6 meV per atom above another structure of this formula, one from Alexandria in space group P6_3/mmc. That structure has a formation energy of −0.778 eV per atom and 23.6 Å³ per atom, and is listed with 6 atoms in its primitive cell. On its own mesh of k-points, that structure's gap is zero in r²SCAN.", "The relaxed crystal is itself among the listed phases, one built by analogy with a form of SrMgPt.", "No lower state came from starting with parallel spins.", "Its electrons could fill whole bands, but these overlap the next by at least 1.34 eV."]}, "run_times": {"relaxation_and_ground_state": ["Our DFT code, r²SCAN single point, 4 runs (12 atoms): from 14 s (45 k-points, spin-polarised) to 26 s (128 k-points, spin-polarised, light settings) on 4 vCPUs (AMD EPYC), summing to 78 s.", "Our DFT code, r²SCAN single point (12 atoms, 350 k-points): 12 s on 16 vCPUs (AMD EPYC).", "Our DFT code, r²SCAN relaxation (12 atoms, 160 k-points, 5 steps): 15 s on 16 vCPUs (AMD EPYC).", "Our DFT code, r²SCAN single point with band energies (12 atoms, 168 k-points, bands at 170 k-points): 14 s on 16 vCPUs (AMD EPYC).", "Our DFT code, r²SCAN single point with density of states (12 atoms, 64 k-points, 512-point k-mesh for the density of states): 12 s on 16 vCPUs (AMD EPYC).", "Our DFT code, r²SCAN+SOC single point with density of states (12 atoms, 64 k-points, 512-point k-mesh for the density of states): 40 s on 16 vCPUs (AMD EPYC).", "Together these used 30 vCPU-minutes."]}}